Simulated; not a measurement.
{"formula": "ErAu", "space_group": "Pm-3m", "property": "relaxed structure and ground state", "method": {"name": "optB86b-vdW", "program": "VASP 6.6.1", "in_general": "The crystal is relaxed with density functional theory in VASP, a plane-wave PAW code, using optB86b-vdW, a nonlocal van der Waals functional, with spin. DFT starts from a learned potential's guess (PET-MAD or PET-OMat) where that lies near the starting structure, and from the starting structure too where the guess goes far. A few collinear magnetic orders are tried wherever a moment survives, and the relaxation keeps the starting symmetry unless such an order lowers it. All this is at 0 K, for perfectly ordered crystals, without zero-point energy, spin–orbit coupling or a Hubbard U. VASP gives the energies, forces and stresses, and our own optimiser moves the atoms and the cell, with the stress corrected for the finite cutoff.", "caveats": ["Holding 4f in the core can leave false steps in formation energy against La and Lu, which keep it in the valence. We haven't measured them in optB86b-vdW. A frozen 4f shell overstates the lanthanides' contraction. In our r²SCAN tests against measured cells, insulators' volumes were typically 2% too large with Pr or Nd and 1 to 2% too small with Dy to Tm, against 0.5% too large with Y, La or Lu.", "Our PAW files hold the 4f electrons of Er in the core, as those of a trivalent ion, so its 4f moments and levels are left out unless a method treats that shell by name."]}, "notes": ["Er is calculated as trivalent, with its 4f electrons held in the core, so their moment and levels are left out.", "Holding 4f in the core can leave false steps in formation energy against La and Lu, which keep it in the valence. We haven't measured them in optB86b-vdW. A frozen 4f shell overstates the lanthanides' contraction. In our r²SCAN tests against measured cells, insulators' volumes were typically 2% too large with Pr or Nd and 1 to 2% too small with Dy to Tm, against 0.5% too large with Y, La or Lu."], "structure": {"cell": {"a": 3.531}, "sites": [["Er", "1a", 0, 0, 0], ["Au", "1b", 0.5, 0.5, 0.5]], "relaxed_in": "optB86b-vdW", "starting_structure": "a measured one from the Crystallography Open Database", "before_relaxation": {"space_group": "Pm-3m", "cell": {"a": 3.535}, "sites": [["Er", "1a", 0, 0, 0], ["Au", "1b", 0.5, 0.5, 0.5]]}}, "values": {"volume_Å3_per_atom": 22.01, "density_g_per_cm3": 13.74, "formation_energy_eV_per_atom": -0.924, "band_gap_eV": 0.0, "magnetic_order_without_4f_moments": "none"}, "measured": ["Measured at an unlisted temperature: a = 3.535 Å (McMasters et al., Journal of the Less Common Metals, 1971; COD 1510124). The relaxed volume is 0.3% smaller."], "notes_on_the_results": {"notes": ["Relaxed ErAu: space group Pm-3m, 2 atoms in the primitive cell, 22.01 Å³ per atom, 13.74 g/cm³", "Neighbours: Er has 8 Au at 3.06 Å and 6 Er at 3.53 Å. Au has 8 Er at 3.06 Å and 6 Au at 3.53 Å.", "Formation energy: −0.924 eV per atom, from hcp Er (space group P6_3/mmc) and fcc Au (space group Fm-3m).", "Magnetism: no moments. No lower state came from starting with parallel or opposed spins. Er's 4f moment is left out, since its 4f electrons are held in the core.", "Band gap (optB86b-vdW): none, so it is a metal. The density of states at the Fermi level, averaged over about 0.1 eV, is 0.48 per eV per atom."]}, "run_times": {"this_calculation": ["VASP, optB86b-vdW single point, 7 runs (light settings): from 12 s (2 atoms, 11×11×11 k-mesh) to 67 s (4 atoms, 512 k-points, spin-polarised) on 16 vCPUs, summing to 3.6 min.", "The learned potential PET-OMat, finite-difference Hessian to precondition DFT's relaxation, 2 runs (2 atoms): 9 s each on 4 vCPUs (Intel Xeon).", "VASP, optB86b-vdW relaxation, 2 runs (2 atoms, 3 steps): 32 s (11×11×11 k-mesh) and 54 s (2,916 k-points) on 16 vCPUs (AMD EPYC).", "VASP, optB86b-vdW single point with band energies (2 atoms, 11×11×11 k-mesh, bands at 118 k-points): 27 s on 16 vCPUs (Intel Xeon).", "Together these used 90 vCPU-minutes."]}}